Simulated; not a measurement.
{"formula": "NdCuW2O8", "space_group": "P-1", "property": "band gap", "method": {"name": "HSE06, without phonons or spin–orbit coupling, but for the values that name the coupling", "program": "our DFT code", "known_error": "In our tests on 25 oxides of early transition metals to which it gave 2 to 4 eV, HSE06 missed the measured gap, mostly an edge of absorption, by 0.4 eV on average, and was usually too wide."}, "notes": ["HSE06's band edges were sought on its k-mesh, at points where the ground state's bands lie at or near their edges, and where its own levels pointed to a narrower gap. So a place that symmetry doesn't fix is usually taken from those bands, and is only rough.", "Real 4f levels can lie within the gap, and absorb light below it.", "Coordinates of k are in the reciprocal axes of the conventional cell.", "The remaining notes are on the crystal's structure and ground state.", "Nd is calculated as trivalent, with its 4f electrons held in the core, so their moment and levels are left out. Its PAW file is pslibrary's, regenerated with an added f projector that was set by agreement with VASP.", "r²SCAN binds monovalent Cu in oxides too weakly against divalent Cu and the metal, by about 0.1 eV for each Cu atom in our test against measurement. So it makes Cu₂O unstable against CuO and Cu, though the real one is stable.", "The ground state's values with spin–orbit coupling are our DFT code's without it, plus the changes that VASP finds in r²SCAN, since our DFT code can't add it with our PAW files that hold 4f electrons in the core."], "structure": {"cell": {"a": 4.984, "b": 6.048, "c": 6.256, "alpha": 109.22, "beta": 92.51, "gamma": 111.18}, "sites": [["Nd", "1a", 0, 0, 0], ["Cu", "1f", 0.5, 0, 0.5], ["W", "2i", 0.2435, 0.4772, 0.6652], ["O", "2i", 0.0266, 0.6879, 0.66], ["O", "2i", 0.0126, 0.2579, 0.7756], ["O", "2i", 0.4641, 0.2976, 0.5224], ["O", "2i", 0.5068, 0.2759, 0.0836]], "relaxed_in": "r²SCAN", "starting_structure": "a calculated one from the Materials Project"}, "values": {"band_gap_eV": 2.52, "gap_type": "indirect", "valence_top_at": "zone-boundary point k = (0.5, −0.5, 0)", "conduction_bottom_at": "near k = (0.13, −0.51, 0.53)", "least_direct_gap_eV": 2.72, "least_direct_gap_at": "near k = (0.19, −0.52, 0.51)", "band_gap_with_spin_orbit_eV": 2.48, "least_direct_gap_with_spin_orbit_eV": 2.67}, "ground_state": {"method": "r²SCAN", "program": "our DFT code", "energy_above_hull_meV_per_atom": 35, "band_gap_eV": 1.45, "band_gap_with_spin_orbit_eV": 1.41, "magnetic_order_without_4f_moments": "none"}, "notes_on_the_results": {"notes": ["The gap with spin–orbit coupling is HSE06's, less the 0.04 eV that the coupling takes from the gap in VASP's r²SCAN on this structure. That is only an estimate. The least direct gap with it is estimated in the same way. The coupling can't be added in our DFT code, since our PAW files with 4f electrons in the core are only scalar-relativistic."]}, "run_times": {"this_property": ["Our DFT code, HSE06 single point with band energies (12 atoms, 120 k-points, bands at 6 k-points): 3.4 min on 16 vCPUs (AMD EPYC)."]}}